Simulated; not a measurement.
{"formula": "Sr2LaCu2GaO7", "space_group": "Ima2", "property": "lattice thermal conductivity", "of": {"temperature_K": 300}, "method": {"name": "the phonons' Boltzmann equation with three-phonon, four-phonon and isotope scattering but none by spins, and wave-like tunnelling between branches, on forces from r²SCAN", "program": "The DFT code, phono3py 4.13 and FourPhonon 1.3, with our own scripts for the force constants", "known_error": "In our test of r²SCAN near 300 K on 44 crystals that are bonded in three dimensions, it lay typically 13% above single crystals' measured values and 50% above polycrystals', and one in ten was off by a factor of 2. None of those was a metal or a magnet, or held hydrogen."}, "notes": ["The crystal is taken as perfectly ordered, and any mixing of its elements on one kind of site, as in a solid solution, would usually lower the conductivity, and greatly if their masses differ widely.", "The conductivity is a mean over directions, for the perfect lattice as it is at 0 K, whether or not that survives to this temperature.", "The force constants were fitted to the forces in 70 randomly displaced supercells, with Born charges found by perturbation theory with PBEsol+U, on the crystal as relaxed in that, with a U of 7 eV on Cu.", "The forces are those of the antiferromagnetic state that was calculated, at 0 K. Heat that the spins carry is left out, and so is their scattering of phonons. That scattering would lower the lattice's part, above all where the spins are disordered. In our test at 300 K, MnF₂, MnO and MnTe, and NiO and Fe₂O₃ with a U, came out at 0.7 to 1.4 times their measured conductivities, but Cr₂O₃ at 3.4 times.", "The strongest bonds set the cubic forces' share, which says little of a loosely held atom.", "The carriers' medians are weighted by the heat that each mode carries, and that of the free path needn't be the product of the other two. These medians follow whichever modes still carry the heat, so more scattering can raise them.", "Branches are counted from the lowest at each wavevector.", "The phonons' mesh has 210 wavevectors, and a listed mode's share of the heat is that of all its equivalent wavevectors together. The modes nearest Γ also stand for the longer waves that the mesh misses, so their shares, and those of the lowest frequencies, depend on the mesh.", "Tunnelling between branches is in the conductivity, and is left out of the shares of the heat and of the medians.", "The heat capacity and the diffusivity too are the vibrations' alone.", "Wavevectors q are in the reciprocal axes of the conventional cell. After ≡ comes the shortest equivalent one.", "The remaining notes are on the crystal's structure and ground state.", "r²SCAN can choose the wrong magnetic order, or give one to a crystal that really has none."], "caution": "The crystal's structure or ground state is in some doubt; see the notes after the results.", "structure": {"cell": {"a": 23.091, "b": 5.568, "c": 5.45}, "sites": [["Sr", "8c", 0.1532, 0.0179, 0], ["La", "4a", 0, 0, 0.0038], ["Cu", "8c", 0.078, 0.5012, 0.0041], ["Ga", "4b", 0.25, 0.5707, 0.9656], ["O", "4b", 0.25, 0.6263, 0.6219], ["O", "8c", 0.0679, 0.2481, 0.2528], ["O", "8c", 0.071, 0.7502, 0.7547], ["O", "8c", 0.1777, 0.0481, 0.5291]], "relaxed_in": "r²SCAN", "starting_structure": "a calculated one from the Materials Project"}, "values": {"conductivity_W_per_m_K": 3.0, "conductivity_by_axis_W_per_m_K": {"a": 2.4, "b": 2.8, "c": 3.8}, "isotopically_pure_conductivity_W_per_m_K": 3.0, "conductivity_in_100_nm_grains_W_per_m_K": 2.5, "conductivity_by_axis_within_one_100_nm_grain_W_per_m_K": {"a": 1.7, "b": 2.5, "c": 3.2}, "frequency_below_which_heat_is_carried_in_100_nm_grains_cm-1": {"50%": 73, "90%": 411}, "percent_of_heat_by_the_lowest_three_branches_in_100_nm_grains": 50, "lattice_thermal_diffusivity_mm2_per_s": 1.2, "isochoric_heat_capacity_MJ_per_m3_K": 2.57, "heat_carriers": {"median_free_path_nm": 13, "median_speed_km_per_s": 2.6, "median_lifetime_ps": 5.8, "percent_of_heat_capacity_that_carries_half_the_heat": 0.96}, "frequency_below_which_heat_is_carried_cm-1": {"50%": 58, "90%": 328}, "percent_of_heat_by_frequency_cm-1": {"0 to 50": 36, "50 to 100": 33, "100 to 150": 8, "150 to 200": 5, "200 to 250": 6, "250 to 300": 2, "300 to 350": 2, "350 to 400": 1, "400 to 450": 2, "450 to 500": 4, "over 500": 2}, "percent_of_heat_by_branch": {"1": 18, "2": 25, "3": 17, "4": 4, "5": 4, "6": 1, "7 to 78": 32}, "modes_that_carry_the_most_heat": [{"branch": 3, "at": "q = (1/3, 0, 0)", "equivalent_wavevectors": 2, "frequency_cm-1": 27, "speed_km_per_s": 5.5, "lifetime_ps": 41, "percent_of_heat": 4.3}, {"branch": 3, "at": "q = (1/3, 0, 1/7)", "equivalent_wavevectors": 4, "frequency_cm-1": 58, "speed_km_per_s": 5.3, "lifetime_ps": 9.8, "percent_of_heat": 4.0}, {"branch": 2, "at": "q = (1/3, 0, 0)", "equivalent_wavevectors": 2, "frequency_cm-1": 15, "speed_km_per_s": 3.2, "lifetime_ps": 92, "percent_of_heat": 3.3}, {"branch": 3, "at": "q = (0, 0, 1/7)", "equivalent_wavevectors": 2, "frequency_cm-1": 53, "speed_km_per_s": 5.5, "lifetime_ps": 11, "percent_of_heat": 2.9}, {"branch": 2, "at": "q = (1/3, 0, 1/7)", "equivalent_wavevectors": 4, "frequency_cm-1": 32, "speed_km_per_s": 3.1, "lifetime_ps": 19, "percent_of_heat": 2.6}, {"branch": 1, "at": "q = (1/3, 0, 0)", "equivalent_wavevectors": 2, "frequency_cm-1": 14, "speed_km_per_s": 2.9, "lifetime_ps": 80, "percent_of_heat": 2.3}, {"branch": 2, "at": "q = (1/3, 1/5, 1/7)", "equivalent_wavevectors": 8, "frequency_cm-1": 49, "speed_km_per_s": 2.7, "lifetime_ps": 10, "percent_of_heat": 2.1}, {"branch": 2, "at": "q = (0, 0, 1/7)", "equivalent_wavevectors": 2, "frequency_cm-1": 28, "speed_km_per_s": 3.1, "lifetime_ps": 24, "percent_of_heat": 2.0}], "heat_capacity_weighted_anharmonic_linewidth_percent_of_frequency": 2.8, "cubic_forces_at_classical_thermal_displacements_percent_of_harmonic": 19, "four_phonon_percent_of_heat_carrying_phonons_scattering": 8, "tunnelling_percent_of_conductivity": 18}, "ground_state": {"method": "r²SCAN", "program": "dft", "energy_above_hull_meV_per_atom": 0, "magnetic_order": "antiferromagnetic"}, "notes_on_the_results": {"notes": ["The conductivity would be 7% higher without four-phonon scattering, and unchanged in the relaxation-time approximation.", "Our own correction for the longest sound waves, which phono3py's mesh samples poorly, gives 7% of the conductivity.", "The grains' walls are taken to scatter every phonon. The conductivity in grains includes 0.53 W/(m K) of tunnelling, which was calculated again with the walls' scattering added to the modes' widths. The values by axis within one grain include tunnelling.", "Tunnelling isn't calculated again for the mean values without four-phonon scattering and with one isotope of each element, but is held at 0.53 W/(m K).", "By the fitted force constants, the lowest optical mode at Γ is 77 cm⁻¹, moving the atoms mostly along c, with 80% of its kinetic energy on Sr and 14% on Cu; and the lowest mode of the waves that double the cell, at the zone-boundary point q = (0, 0, 1) ≡ (1, 0, 0), is 36 cm⁻¹, moving the atoms mostly along c, with 37% of its kinetic energy on La, 26% on Cu, 23% on Sr and 14% on O. Under 40 cm⁻¹ the fit can be off by tens of cm⁻¹, and can hide a weak instability. A mode can be low because its atoms are heavy, so these shares needn't show which atom is held most loosely.", "A separate calculation of its harmonic spectrum, by frozen waves, found no imaginary mode at its own wavevectors.", "The remaining notes are on the crystal's structure and ground state.", "Without a U, the gap in r²SCAN of a compound with moments on an open d shell can be several times too narrow."]}, "run_times": {"this_property": ["Drawing of randomly displaced supercells: 2 s on 4 vCPUs (AMD EPYC).", "r²SCAN single point, 74 runs (spin-polarised): from 27 s (78 atoms, 6 k-points) to 3.6 min (130 atoms, 6 k-points) on 16 vCPUs, summing to 99 min.", "PBEsol+U single point (26 atoms, 25 k-points, spin-polarised): 52 s on 4 vCPUs (AMD EPYC).", "PBEsol+U search for the lowest filling of the orbitals (26 atoms, 9 k-points, spin-polarised, light settings): 40 s on 4 vCPUs (AMD EPYC).", "PBEsol+U single point (26 atoms, 25 k-points, spin-polarised): 43 s on 4 vCPUs (AMD EPYC).", "PBEsol+U single point, 2 runs (26 atoms, spin-polarised): 50 s (147 k-points) and 59 s (192 k-points) on 16 vCPUs (AMD EPYC).", "PBEsol+U relaxation (26 atoms, 64 k-points, spin-polarised, 8 steps): 75 s on 16 vCPUs (AMD EPYC).", "PBEsol+U single point with band energies, 2 runs (26 atoms, 147 k-points, spin-polarised): 79 s (bands at 55 k-points) and 1.9 min (bands at 124 k-points) on 16 vCPUs (AMD EPYC).", "PBEsol+U DFPT permittivity and Born charges with their ground state (26 atoms, 64 k-points, further k-points of its own for the field's response, spin-polarised): 4.3 min on 16 vCPUs (AMD EPYC).", "phono3py and FourPhonon, phonon Boltzmann transport with three-phonon scattering and randomly sampled four-phonon processes, after a fit of force constants to given forces (26 atoms, 210 three-phonon q-points): 7.4 min on 16 vCPUs (AMD EPYC).", "Together these used 31 vCPU-hours."]}}